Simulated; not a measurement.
{"material": "Hf0.5Zr0.5O2 with Ti on 6.25% of the cation sites, as a (111) film at -3% biaxial strain", "series": ["Hf0.5Zr0.5O2 with 2 X on cation sites, in a cell of 32 formula units, as a (111) film at -3% strain: the element X changes", "Hf0.5Zr0.5O2 with 2 Ti on cation sites, in a cell of 32 formula units, as a (111) film: the strain changes", "Fluorite oxides with 2 Ti on cation sites, in a cell of 32 formula units, as a (111) film at -3% strain: the host changes"], "method": "Plane-wave PAW DFT in our DFT code, with static nuclei, in a neutral periodic cell of 32 formula units, Hf15Zr15Ti2O64. Structures were searched with the learned potential PET-MAD, which also proposed the steps, and relaxed on r²SCAN+rVV10's forces at the k-point (¼, ¼, ¼). Values in r²SCAN, PBEsol and LDA are each relaxed again in that functional, on its own lattice, and HSE06's are single points on the r²SCAN+rVV10 structures. Energies, gaps and charges are taken on four k-points that include Γ, after a search for lower electronic states, which also tries spin in the main method, and in the others if the gap is narrow. A gap is between the last filled and the first empty level there, a defect's included. The smooth cutoff is centred at 570 eV, or 510 eV in HSE06. The film is a bulk cell with no surfaces, whose plane is held at this strain from the same composition's stress-free polar phase (positive is tensile). It can stretch and shear out of that plane. The polar phase's long axis is a, its polar and spacer layers alternate along b, and its polar axis is c. Space groups are those of the pure oxides. Each phase was tested for a plateau by relaxing its atoms further, towards 0.001 eV/Å, and then its cell if they moved, and any fall of over 0.5 meV per formula unit was kept. The cations are in one fixed quasi-random arrangement. Coordinations are Hoppe's effective ones, with their weighted bond lengths. The search for the tetragonal phase leans against forms in which Hf and Zr lose their eighth bond, and of two searches for a sevenfold phase, one that keeps it whole is preferred to one that half collapses. Each rival phase is clamped to the same plane, in the lowest of the orientations that fit it best. The polar phase has the film's named orientation, and is listed again in its own lowest one, which is the fair match for its rivals. Lattices are in the first one's axes. The orientations that are tried follow the pure phase's shape and symmetry, so with dopants or vacancies an untried one can lie lower. The other methods keep the main one's orientations, which needn't be their lowest, as the functionals differ in how far they favour a denser one. A phase that wasn't found may last in an orientation that fits less well. Two cells' levels are lined up by the mean electrostatic potential at their O atoms. There is no vibrational, surface or interface energy.", "known_errors": ["The checks against measurements give mean differences, for r²SCAN+rVV10 unless another method is named. Our marks were set beforehand. A value's is in brackets, and changes between compositions or stresses have to be within 50% of their size, with 80% going the right way.", "The polar phase's lattice constants, against measured ones of HfO2 with Ce, Y or Zr and of ZrO2: 0.6% off on 16 values (mark 1%). This met our marks.", "The HSE06 gap, against a film of Hf0.5Zr0.5O2: 6% too high on 1 value (mark 10%). This met our marks.", "The tetragonal phase's energy over the monoclinic's at 0 K, against the heats of that change in hot HfO2 and ZrO2: 28% too high on 2 values (mark 30%); the change is 98% off. This missed our marks.", "Whether the dopants with which one lab found a high remanent polarisation (Y, La, Sr, Ba, Nd, Sm and Er) favour polar over monoclinic HfO2, at 6.25%, more than those with a low one (Al, Ga, In, Mg, Co and Ni): 42 of 42 pairs go the right way. This met our marks. The order within either group wasn't tested.", "Which way HfO2's phases move with more Y, Sr, Ba, Mg or Ce, against experiment: 5 of 6 go the right way. This met our marks. The wrong one is Mg's.", "Other dopants weren't checked, nor the effects of vacancies or strain.", "VASP's r²SCAN+rVV10 differs by 6% on 23 energies (of 36 meV per formula unit on average).", "In undoped crystals, on 33 energies (of 47 meV per formula unit on average), the differences from the RPA are 6% for r²SCAN+rVV10, 33% for r²SCAN, 13% for PBEsol, 35% for LDA and 50% for HSE06.", "A doped cell's stress-free phases are searched twice, the second time harder. So a lower form may remain.", "Another quasi-random arrangement of the dopants changed 84 energies between phases by 24% on average, and 28 meV per formula unit at most."], "doubts": ["Some of these results are doubtful; see the notes after them."], "energy_over_the_polar_phase_meV_per_formula_unit": {"antipolar orthorhombic (Pbca)": {"r²SCAN+rVV10": -27.8, "r²SCAN": -23.8, "PBEsol": -24.1, "LDA": -26.2, "HSE06": -22.8, "methods_agree_on_the_sign": "yes"}, "tetragonal (P4₂/nmc)": {"r²SCAN+rVV10": -28.2, "r²SCAN": -32.5, "PBEsol": -36.4, "LDA": -32.8, "HSE06": -48.4, "methods_agree_on_the_sign": "yes"}, "best-oriented polar": {"r²SCAN+rVV10": -0.9, "r²SCAN": -0.9, "PBEsol": -0.9, "LDA": -0.8, "HSE06": -1.0, "methods_agree_on_the_sign": "too close to tell"}}, "lowest_of_these": {"r²SCAN+rVV10": "tetragonal or antipolar (within 2 meV)", "r²SCAN": "tetragonal", "PBEsol": "tetragonal", "LDA": "tetragonal", "HSE06": "tetragonal", "note": "In r²SCAN+rVV10 a cell that isn't counted as its phase lies lower still: the monoclinic start's end and the Pbcn start's end."}, "changes": {"from": "Hf0.5Zr0.5O2 with Ti on 6.25% of the cation sites, as a (111) film at 0% biaxial strain", "the antipolar orthorhombic (Pbca) phase's energy over that of the polar phase in the film's named orientation, in meV per formula unit": {"r²SCAN+rVV10": -15.0, "r²SCAN": -16.6, "PBEsol": -13.5, "LDA": -12.8, "HSE06": -17.3, "methods_agree_on_the_sign": "yes"}, "the tetragonal (P4₂/nmc) phase's energy over that of the polar phase in the film's named orientation, in meV per formula unit": {"r²SCAN+rVV10": -66.6, "r²SCAN": -68.1, "PBEsol": -72.7, "LDA": -66.5, "HSE06": -80.4, "methods_agree_on_the_sign": "yes"}, "the best-oriented polar phase's energy over that of the polar phase in the film's named orientation, in meV per formula unit": {"r²SCAN+rVV10": -0.9, "r²SCAN": -0.9, "PBEsol": -0.9, "LDA": -0.8, "HSE06": -1.0, "methods_agree_on_the_sign": "too close to tell"}, "the polar phase's gap, in eV": {"r²SCAN+rVV10": 0.1, "r²SCAN": 0.07, "PBEsol": 0.08, "LDA": 0.08, "HSE06": 0.1, "methods_agree_on_the_sign": "yes"}, "the polar phase's last filled and first empty levels, in eV": {"HSE06": [0.02, 0.12]}}, "phases": {"polar orthorhombic (Pca2₁)": {"search": "PET-MAD relaxed 17 starts, of which 17 kept this phase, and r²SCAN+rVV10 refined 1.", "r²SCAN+rVV10": {"a_b_c_A": [5.169, 4.968, 4.999], "angles_deg": [87.7, 87.9, 87.9], "volume_per_cation_site_A3": 32.03, "by_element": {"Ti": {"coordination": 6.3, "bond_A": 2.011, "bader_charge_e": 2.35}, "Hf": {"coordination": 6.8, "bond_A": 2.108, "bader_charge_e": 2.72}, "Zr": {"coordination": 6.7, "bond_A": 2.12, "bader_charge_e": 2.68}, "O": {"coordination": 3.4, "bond_A": 2.105, "bader_charge_e": -1.34}}, "mean_anion_shifts_from_fluorite_A": {"tetragonal_along_a": 0.351, "polar_along_c": 0.308, "antipolar_along_c": 0.301}, "mean_stress_in_the_plane_GPa": -13.5, "rms_shift_from_the_pure_phase_A": 0.07}, "r²SCAN": {"a_b_c_A": [5.186, 4.981, 5.016], "angles_deg": [87.7, 88.0, 88.0]}, "PBEsol": {"a_b_c_A": [5.161, 4.964, 4.994], "angles_deg": [87.7, 87.9, 87.9]}, "LDA": {"a_b_c_A": [5.116, 4.926, 4.949], "angles_deg": [87.7, 87.9, 87.9]}, "gap_eV": {"r²SCAN+rVV10": 3.5, "r²SCAN": 3.47, "PBEsol": 3.1, "LDA": 3.12, "HSE06": 4.78}}, "monoclinic (P2₁/c)": {"search": "PET-MAD relaxed 2 starts, of which 0 kept this phase, and r²SCAN+rVV10 refined 1.", "not_found": "In r²SCAN+rVV10 it relaxed to a structure nearer to the tetragonal phase. It ended 0.34 Å rms from the pure tetragonal phase, with 0 atoms over 0.7 Å from its sites, and 39% of the way to the monoclinic phase. That end lies at -55.3 meV per formula unit from the polar phase."}, "antipolar orthorhombic (Pbca)": {"search": "PET-MAD relaxed 18 starts, of which 18 kept this phase, and r²SCAN+rVV10 refined 2.", "r²SCAN+rVV10": {"a_b_c_A": [5.169, 4.992, 4.955], "angles_deg": [87.9, 88.4, 87.7], "volume_per_cation_site_A3": 31.9, "by_element": {"Ti": {"coordination": 6.4, "bond_A": 2.019, "bader_charge_e": 2.36}, "Hf": {"coordination": 6.8, "bond_A": 2.113, "bader_charge_e": 2.72}, "Zr": {"coordination": 6.8, "bond_A": 2.123, "bader_charge_e": 2.68}, "O": {"coordination": 3.4, "bond_A": 2.108, "bader_charge_e": -1.34}}, "mean_stress_in_the_plane_GPa": -12.5}, "r²SCAN": {"a_b_c_A": [5.183, 5.007, 4.969], "angles_deg": [87.9, 88.5, 87.7]}, "PBEsol": {"a_b_c_A": [5.162, 4.987, 4.949], "angles_deg": [87.9, 88.4, 87.7]}, "LDA": {"a_b_c_A": [5.12, 4.944, 4.909], "angles_deg": [88.0, 88.3, 87.7]}, "gap_eV": {"r²SCAN+rVV10": 3.54, "r²SCAN": 3.52, "PBEsol": 3.14, "LDA": 3.17, "HSE06": 4.81}, "last_filled_and_first_empty_levels'_shifts_from_the_polar_phase_eV": {"HSE06": [-0.11, -0.08]}}, "tetragonal (P4₂/nmc)": {"search": "PET-MAD relaxed 19 starts, of which 18 kept this phase, and r²SCAN+rVV10 refined 3.", "r²SCAN+rVV10": {"a_b_c_A": [5.253, 5.093, 5.1], "angles_deg": [85.3, 86.0, 85.7], "volume_per_cation_site_A3": 33.83, "by_element": {"Ti": {"coordination": 4.9, "bond_A": 1.967, "bader_charge_e": 2.35}, "Hf": {"coordination": 6.4, "bond_A": 2.119, "bader_charge_e": 2.72}, "Zr": {"coordination": 6.4, "bond_A": 2.133, "bader_charge_e": 2.68}, "O": {"coordination": 3.2, "bond_A": 2.117, "bader_charge_e": -1.34}}, "mean_stress_in_the_plane_GPa": 0.5, "rms_shift_from_the_pure_phase_A": 0.3, "share_of_Hf_and_Zr_with_eight_bonds_of_those_that_vacancies_allow": 0.07}, "r²SCAN": {"a_b_c_A": [5.282, 5.103, 5.11], "angles_deg": [85.4, 86.0, 85.7]}, "PBEsol": {"a_b_c_A": [5.246, 5.094, 5.1], "angles_deg": [85.2, 85.9, 85.7]}, "LDA": {"a_b_c_A": [5.184, 5.056, 5.062], "angles_deg": [85.1, 86.0, 85.8]}, "gap_eV": {"r²SCAN+rVV10": 3.46, "r²SCAN": 3.5, "PBEsol": 3.04, "LDA": 3.02, "HSE06": 4.72}, "last_filled_and_first_empty_levels'_shifts_from_the_polar_phase_eV": {"HSE06": [-0.14, -0.19]}}, "non-polar orthorhombic (Pbcn)": {"search": "PET-MAD relaxed 2 starts, of which 0 kept this phase, and r²SCAN+rVV10 refined 1.", "not_found": "In r²SCAN+rVV10 it relaxed to a structure nearer to the tetragonal phase. It ended 0.33 Å rms from the pure tetragonal phase, with 0 atoms over 0.7 Å from its sites, and 40% of the way to the monoclinic phase. That end lies at -56.1 meV per formula unit from the polar phase."}, "best-oriented polar": {"search": "PET-MAD relaxed 20 starts, of which 18 kept this phase, and r²SCAN+rVV10 refined 2.", "r²SCAN+rVV10": {"a_b_c_A": [5.169, 4.991, 4.977], "angles_deg": [87.7, 88.2, 87.7], "volume_per_cation_site_A3": 32.04, "by_element": {"Ti": {"coordination": 6.3, "bond_A": 2.011, "bader_charge_e": 2.35}, "Hf": {"coordination": 6.8, "bond_A": 2.109, "bader_charge_e": 2.72}, "Zr": {"coordination": 6.7, "bond_A": 2.12, "bader_charge_e": 2.68}, "O": {"coordination": 3.4, "bond_A": 2.105, "bader_charge_e": -1.34}}, "mean_stress_in_the_plane_GPa": -13.4}, "r²SCAN": {"a_b_c_A": [5.187, 5.008, 4.99], "angles_deg": [87.7, 88.3, 87.7]}, "PBEsol": {"a_b_c_A": [5.162, 4.986, 4.972], "angles_deg": [87.7, 88.1, 87.7]}, "LDA": {"a_b_c_A": [5.117, 4.943, 4.933], "angles_deg": [87.7, 88.1, 87.7]}, "gap_eV": {"r²SCAN+rVV10": 3.5, "r²SCAN": 3.47, "PBEsol": 3.1, "LDA": 3.12, "HSE06": 4.78}, "last_filled_and_first_empty_levels'_shifts_from_the_polar_phase_eV": {"HSE06": [0.0, 0.0]}}}, "r²SCAN+rVV10_structure_of_the_polar_phase": {"cell_A": [[10.334, 0.197, 0.199], [0.163, 9.933, 0.199], [0.163, 0.197, 9.994]], "fractional_positions": {"Ti": "0.0157 0.0033 0.0003; 0.2333 0.5102 0.2508", "Hf": "0.0159 0.0078 0.5007; 0.9830 0.2398 0.7485; 0.0175 0.5068 0.4977; 0.9863 0.7424 0.2482; 0.2662 0.2423 0.5001; 0.2662 0.7370 0.4957; 0.4838 0.2453 0.2513; 0.4833 0.2424 0.7488; 0.5141 0.5078 0.0021; 0.5152 0.5067 0.5005; 0.4818 0.7390 0.2482; 0.7344 0.0129 0.7517; 0.7692 0.2372 0.9978; 0.7672 0.2395 0.4997; 0.7663 0.7429 0.0030", "Zr": "0.9856 0.2413 0.2468; 0.0149 0.5071 0.0028; 0.9834 0.7429 0.7469; 0.2344 0.0121 0.2501; 0.2331 0.0104 0.7535; 0.2641 0.2413 0.9995; 0.2344 0.5117 0.7498; 0.2648 0.7399 0.0015; 0.5140 0.0083 0.0031; 0.5138 0.0075 0.5007; 0.4832 0.7420 0.7477; 0.7365 0.0112 0.2499; 0.7360 0.5106 0.2510; 0.7354 0.5105 0.7530; 0.7670 0.7398 0.4985", "O": "0.1309 0.1478 0.1254; 0.1192 0.1493 0.3777; 0.1298 0.1475 0.6252; 0.1120 0.1448 0.8802; 0.0696 0.4170 0.1915; 0.1895 0.4165 0.4270; 0.0660 0.4129 0.6832; 0.1846 0.4142 0.9328; 0.1342 0.6409 0.1292; 0.1219 0.6483 0.3731; 0.1290 0.6473 0.6224; 0.1169 0.6513 0.8776; 0.0631 0.9159 0.1792; 0.1850 0.9124 0.4331; 0.0638 0.9160 0.6864; 0.1799 0.9175 0.9408; 0.3823 0.1139 0.1291; 0.3673 0.1064 0.3762; 0.3808 0.1064 0.6280; 0.3669 0.1061 0.8766; 0.3120 0.3520 0.1904; 0.4394 0.3356 0.4401; 0.3125 0.3379 0.6835; 0.4362 0.3393 0.9361; 0.3787 0.6037 0.1289; 0.3663 0.5992 0.3716; 0.3809 0.6054 0.6240; 0.3681 0.6040 0.8758; 0.3145 0.8399 0.1828; 0.4364 0.8354 0.4348; 0.3103 0.8372 0.6827; 0.4340 0.8403 0.9348; 0.6312 0.1495 0.1249; 0.6194 0.1509 0.3754; 0.6294 0.1482 0.6246; 0.6190 0.1503 0.8758; 0.5655 0.4167 0.1895; 0.6871 0.4143 0.4361; 0.5636 0.4160 0.6887; 0.6856 0.4135 0.9381; 0.6290 0.6480 0.1237; 0.6180 0.6487 0.3752; 0.6300 0.6459 0.6240; 0.6177 0.6499 0.8775; 0.5636 0.9154 0.1898; 0.6873 0.9162 0.4376; 0.5646 0.9168 0.6899; 0.6862 0.9154 0.9364; 0.8873 0.1004 0.1200; 0.8697 0.1045 0.3740; 0.8810 0.1043 0.6257; 0.8701 0.1016 0.8746; 0.8158 0.3372 0.1798; 0.9370 0.3380 0.4362; 0.8115 0.3353 0.6847; 0.9357 0.3409 0.9309; 0.8833 0.6080 0.1276; 0.8713 0.6036 0.3752; 0.8829 0.6040 0.6264; 0.8676 0.6108 0.8779; 0.8101 0.8334 0.1895; 0.9391 0.8384 0.4342; 0.8122 0.8383 0.6860; 0.9391 0.8495 0.9437"}}, "notes_on_the_results": {"doubts": ["The cell that is listed as tetragonal is so only on average. It has distorted with the cell's own period, and only 7% of the Hf and Zr that could have eight bonds keep them. An undistorted tetragonal phase would lie higher."]}, "run_times": ["one phase's search with PET-MAD, and its r²SCAN+rVV10 relaxations in our DFT code, 5 runs (96 atoms): 172 to 412 s each on 4 vCPUs (AMD EPYC).", "one phase's search with PET-MAD, and its r²SCAN+rVV10 relaxations in our DFT code, 5 runs (96 atoms): 161 to 458 s each on 8 vCPUs (AMD EPYC).", "tighter r²SCAN+rVV10 relaxations of the phases in our DFT code, 5 runs (96 atoms): 68 to 141 s each on 8 vCPUs (Intel Xeon).", "one phase's r²SCAN+rVV10 relaxations in our DFT code as a clamped film, with starts and steps from PET-MAD, 6 runs (96 atoms): 191 to 754 s each on 8 vCPUs (AMD EPYC, Intel Xeon).", "r²SCAN+rVV10 single points in our DFT code, with a search for lower electronic states and Bader charges (96 atoms): 3,002 s on 8 vCPUs (Intel Xeon).", "the phases, bands and saddle relaxed again in r²SCAN, in our DFT code, with steps from PET-MAD (96 atoms): 2,873 s on 8 vCPUs (Intel Xeon).", "tighter r²SCAN relaxations of the phases in our DFT code (96 atoms): 370 s on 8 vCPUs (Intel Xeon).", "r²SCAN single points in our DFT code, with a search for lower electronic states (96 atoms): 1,228 s on 8 vCPUs (Intel Xeon).", "the phases, bands and saddle relaxed again in PBEsol, in our DFT code, with steps from PET-MAD (96 atoms): 1,070 s on 8 vCPUs (AMD EPYC).", "tighter PBEsol relaxations of the phases in our DFT code (96 atoms): 668 s on 8 vCPUs (Intel Xeon).", "PBEsol single points in our DFT code, with a search for lower electronic states (96 atoms): 218 s on 8 vCPUs (Intel Xeon).", "the phases, bands and saddle relaxed again in LDA, in our DFT code, with steps from PET-MAD (96 atoms): 1,858 s on 8 vCPUs (Intel Xeon).", "tighter LDA relaxations of the phases in our DFT code (96 atoms): 270 s on 8 vCPUs (Intel Xeon).", "LDA single points in our DFT code, with a search for lower electronic states (96 atoms): 157 s on 8 vCPUs (AMD EPYC).", "HSE06 single points in our DFT code, with a search for lower electronic states (96 atoms): 4,856 s on 16 vCPUs (Intel Xeon).", "HSE06 single points in our DFT code, with a search for lower electronic states, 2 runs (96 atoms): 42 to 58 s each on one H100."]}